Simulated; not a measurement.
{"formula": "HfS2", "space_group": "P-3m1", "property": "a dopant's or impurity's charge states, levels and formation energy", "of": {"defect": "interstitial Na"}, "series": ["Guests between the atoms in HfS2 (P-3m1)", "Na between the atoms in different crystals"], "results": {"r²SCAN+rVV10": {"method": {"name": "r²SCAN+rVV10 supercell at one k-point, searched from several starting structures in PBEsol, corrected for its size, and set against HSE06's band edges, with the energies of the states that are stable or nearly so from a larger supercell of 108 atoms at four k-points", "program": "VASP 6.6.1 for the supercells and the alignment of the band edges, and our DFT code for the host's permittivities, gap in HSE06 and competing phases, with our own scripts for the search, the relaxations and the size correction", "known_error": "As it's run here, against 10 measured levels of interstitials (all in Si or Ge), this method was 0.08 eV off on average, or 7% of the gap (18% at worst), where guessing mid-gap is 27% off. Any that it didn't find in the gap (2) count as at its edge. That passed our mark. The tests of the method as it's run here weren't blind: the calculation, and our rules for which values count, were refined after results on those cases had been seen, though nothing was fitted to them. Formation energies were checked only for 8 interstitial 3d metals in Si, and were 0.43 eV (16%) from measured ones on average, and mostly too low.", "formation_energies": "They are VASP's, all raised by 0.04 eV, which is our DFT code's difference from it on single points at a charge of +1, each with its own elements. That is because VASP's PAW files here are lighter."}, "values": {"host_band_gap_in_HSE06_eV": 1.85, "stable_charges": [1, 0], "transition_levels": [{"charges": "+1/0", "rests_on": "a hydrogen-like model with r²SCAN's band mass", "above_valence_band_eV": 1.83, "below_conduction_band_eV": 0.02, "kind": "shallow donor"}], "formation_energy_with_fermi_level_at_valence_band_top_eV": {"+1": -1.26, "0": 0.57}, "formation_energy_with_fermi_level_in_mid_gap_eV": -0.33, "growth_for_these_energies": {"favours_the_defect": "most", "chemical_potentials_from_elements_at_0_K_eV": {"Na": -1.68}, "in_equilibrium_with": ["solid NaHf₃S₆ (structure from our own calculations)"]}}, "bader_charges": {"method": "Bader's partition of r²SCAN+rVV10's density in our DFT code, on VASP's structures and spins, in units of e. They are usually much smaller than formal charges.", "by_the_cell's_charge": {"+1": {"guest": 0.84, "nearest_neighbours": [{"element": "S", "count": 6, "mean_charge": -1.18, "in_the_perfect_crystal": -1.12}]}}}, "second_code": {"method": "Our DFT code repeated the stable states in r²SCAN+rVV10 as single points on VASP's structures and spins, with its own PAW files and its own energies of the elements. It then searched each for a lower electronic state, with the spin free and the atoms held. The structures, the band edges, any change in a larger supercell and any hydrogen-like estimate are taken from the first calculation, so those aren't checked.", "formation_energy_from_the_elements_in_mid_gap": {"VASP_eV": -2.05, "dft_eV": -2.01, "difference_as_percent": 1.9}, "search_by_charge": {"+1": "It found no state more than 0.05 eV lower."}}}, "HSE06": {"method": {"name": "HSE06 supercell at one k-point, with the atoms relaxed from where r²SCAN+rVV10 left them after a search in PBEsol, and corrected for its size, with r²SCAN+rVV10's changes of energy in a larger supercell of 108 atoms at four k-points", "program": "Our DFT code, after the semilocal runs in VASP 6.6.1, with our own scripts for the search, the relaxations and the size correction", "known_error": "As it's run here, against 9 measured levels of interstitials (all in Si or Ge), this method was 0.13 eV off on average, or 12% of the gap (28% at worst), where guessing mid-gap is 26% off. Any that it didn't find in the gap (2) count as at its edge. That missed our pass mark, since it lacked over a fifth of the levels. It gave no value for 1 more. The tests of the method as it's run here weren't blind: the calculation, and our rules for which values count, were refined after results on those cases had been seen, though nothing was fitted to them."}, "values": {"host_band_gap_eV": 1.86, "stable_charges": [1, 0], "transition_levels": [{"charges": "+1/0", "rests_on": "a hydrogen-like model with r²SCAN's band mass", "above_valence_band_eV": 1.84, "below_conduction_band_eV": 0.02, "kind": "shallow donor"}]}}, "DD-RSH-CAM": {"method": {"name": "DD-RSH-CAM supercell at one k-point, with the atoms relaxed from where r²SCAN+rVV10 left them after a search in PBEsol, and corrected for its size, with r²SCAN+rVV10's changes of energy in a larger supercell of 108 atoms at four k-points", "program": "Our DFT code, after the semilocal runs in VASP 6.6.1, with our own scripts for the search, the relaxations and the size correction", "known_error": "As it's run here, against 9 measured levels of interstitials (all in Si or Ge), this method was 0.23 eV off on average, or 20% of the gap (54% at worst), and mostly too high, where guessing mid-gap is 26% off. Any that it didn't find in the gap (2) count as at its edge. That missed our pass mark, since it lacked over a fifth of the levels. It gave no value for 1 more. The tests of the method as it's run here weren't blind: the calculation, and our rules for which values count, were refined after results on those cases had been seen, though nothing was fitted to them."}, "values": {"host_band_gap_eV": 2.07, "stable_charges": [1, 0], "transition_levels": [{"charges": "+1/0", "rests_on": "a hydrogen-like model with r²SCAN's band mass", "above_valence_band_eV": 2.04, "below_conduction_band_eV": 0.02, "kind": "shallow donor"}]}}}, "agreement": "The functionals r²SCAN+rVV10, HSE06 and DD-RSH-CAM agree that this defect can turn positive (a donor level), and that it is stable at a charge of +1 and 0. A level counts here however deep it is, and needn't dope the crystal. The one level that can be compared is (+1/0): r²SCAN+rVV10, HSE06 and DD-RSH-CAM make it shallow by the same hydrogen-like model, and differ by under 1% of the gap. These results aren't independent: the hybrids start from r²SCAN+rVV10's structures and spins, or from each other's, and try no other charge, and r²SCAN+rVV10 takes HSE06's band edges.", "formation_energy_from_the_elements_in_mid_gap": {"about": "The guest comes from its element at 0 K, and any atom that it replaces returns to its own, so no compound limits their chemical potentials. The Fermi level is in the middle of HSE06's gap, and each method has its own lowest charge there. The elements have r²SCAN's structures and magnetic orders in each method, but for weak moments and moves worth under 0.05 eV, and any change that r²SCAN found in a larger supercell is added in each. Unless it's noted otherwise, the r²SCAN and rev-vdW-DF2 values are VASP's, shifted by our DFT code's difference from it on single points in r²SCAN. The HSE06 value comes from the same code and supercells as its levels, with no dispersion forces. The rev-vdW-DF2 value comes from single points in VASP on r²SCAN's structures and spins, at each charge within 0.5 eV of the lowest in r²SCAN. HSE06's and rev-vdW-DF2's formation energies haven't been checked against measurements.", "r²SCAN+rVV10": {"program": "VASP, shifted towards our DFT code", "charge": 1, "energy_eV": -2.01}, "HSE06": {"program": "our DFT code", "charge": 1, "energy_eV": -1.79, "by_charge_with_fermi_level_at_valence_band_top_eV": {"+1": -2.72}}, "rev-vdW-DF2": {"program": "VASP, shifted towards our DFT code", "charge": 1, "energy_eV": -1.76}, "agreement": {"on_the_sign": "they agree", "spread_eV": 0.25, "spread_as_percent_of_the_mean_size": 13}}, "explaining_quantities": {"about": "These are for the first supercell, and the charges that came out stable, except those whose energy is only an estimate. Each functional relaxes from the last one's structure, and stops once it's predicted to gain under 8 meV more (16 in r²SCAN, after its first step), so distances may be a few hundredths of an Å off its own minimum, or still the last one's. One k-point can split bonds that should be equal, by as much as 6% for a soft centre in a narrow gap, and so a splitting of that size doesn't show a real distortion. A guest's move off its site may be false too. Orbitals are Kohn–Sham ones at the supercell's one k-point, which misses the band edges, and count from that functional's own valence-band top with no correction for the cell's charge, so they aren't transition levels. The nearest atoms needn't all be bonded.", "host_band_edges_on_r²SCAN+rVV10's_structure_with_the_mean_potentials_aligned": {"r²SCAN+rVV10": {"valence_band_top_eV": 0.0, "conduction_band_bottom_eV": 1.35}, "HSE06": {"valence_band_top_eV": -0.3, "conduction_band_bottom_eV": 1.55}}, "host_static_permittivity_in_r²SCAN_principal_values": [5.4, 35.5, 35.5], "r²SCAN+rVV10": {"moments_and_shares": "within VASP's atomic spheres", "by_charge": {"+1": {"nearest_atoms_Å": {"S": [2.65, 2.65, 2.66, 2.66, 2.66, 2.66], "Hf": [3.24, 3.24]}, "largest_move_of_a_host_atom_Å": 0.3, "the_cell's_moment_μB": 0, "highest_filled_orbital": {"eV": -0.23, "percent_on_the_guest": 0}, "lowest_empty_orbital": {"eV": 1.55, "percent_on_the_guest": 0}}}}, "HSE06": {"moments_and_shares": "Hirshfeld's and Voronoi's, in our DFT code", "by_charge": {"+1": {"nearest_atoms_Å": {"S": [2.65, 2.65, 2.66, 2.65, 2.66, 2.66], "Hf": [3.25, 3.25]}, "largest_move_of_a_host_atom_Å": 0.31, "the_cell's_moment_μB": 0, "highest_filled_orbital": {"eV": -0.24, "percent_on_the_guest": 0}, "lowest_empty_orbital": {"eV": 2.09, "percent_on_the_guest": 0}}}}, "DD-RSH-CAM": {"moments_and_shares": "Hirshfeld's and Voronoi's, in our DFT code", "by_charge": {"+1": {"nearest_atoms_Å": {"S": [2.65, 2.65, 2.65, 2.65, 2.65, 2.65], "Hf": [3.25, 3.25]}, "largest_move_of_a_host_atom_Å": 0.31, "the_cell's_moment_μB": 0, "highest_filled_orbital": {"eV": -0.25, "percent_on_the_guest": 0}, "lowest_empty_orbital": {"eV": 2.3, "percent_on_the_guest": 0}}}}}, "structure": {"host": {"relaxed_in": "r²SCAN+rVV10", "relaxed_by": "our DFT code", "cell": {"a": 3.63, "c": 5.88}, "sites": [["Hf", "1a", 0, 0, 0], ["S", "2d", "1/3", "2/3", 0.2446]], "starting_structure": "a calculated one from the Materials Project"}, "defect_in_r²SCAN+rVV10": {"supercell_vectors_Å": [[10.891, 0.0, 0.0], [5.446, 9.432, 0.0], [0.0, 0.0, 11.76]], "the_16_nearest_atoms_from_the_guest_by_charge_Å": {"+1": [["S", 0.0, 2.07, -1.66], ["S", -1.79, 1.03, 1.67], ["S", -1.79, -1.04, -1.66], ["S", 1.8, -1.04, -1.66], ["S", 0.01, -2.08, 1.66], ["S", 1.8, 1.03, 1.66], ["Hf", 0.01, 0.0, -3.24], ["Hf", 0.01, -0.01, 3.24], ["S", -3.61, 2.08, -1.56], ["S", 0.01, 4.17, 1.55], ["S", 3.61, 2.08, -1.56], ["S", -3.61, -2.09, 1.56], ["S", 0.0, -4.18, -1.56], ["S", 3.62, -2.09, 1.56], ["Hf", -1.83, 3.16, -3.02], ["Hf", 1.83, 3.16, 3.02]]}}}, "notes": {"on all the methods": ["Charges from +1 to −1 were calculated, in a supercell of 54 atoms whose images lie 10.9 Å apart. There, at one mean-value k-point, away from Γ, VASP relaxed 20 defect structures with PBEsol, and then, with r²SCAN+rVV10, the best at each charge that the defect held. A relaxation stops, often at its first step in the second functional, once it is predicted to gain under 4 meV more in the first or 8 meV in the second (16 after its first step), and that gain is counted. One that runs out of steps may have up to 50 meV left. The size correction (after Kumagai and Oba) uses a static permittivity of 5 to 36 by axis. Of the structures in PBEsol, 12 began from random places, at a charge of +1. Where PBEsol left other forms near the best there, the lowest few were relaxed in r²SCAN+rVV10 too. That stage found no clearly lower state that is counted.", "Only its likeliest places and some random ones were calculated, so a lower one may have been missed.", "A guest that takes a host atom's site, and leaves that atom between the others, can count as this defect too, but the search often misses such forms. The values aren't compared with those of the two as separate defects, which may cost less.", "Only the nearest neighbours are listed, so longer bonds may be left out.", "Every value leaves out spin–orbit coupling, which in r²SCAN+rVV10 hardly changes the host's gap.", "The host was relaxed with its symmetry kept. On a coarser k-mesh that both codes took, VASP's gap with the supercell's PAW files differs from our DFT code's in HSE06 by −0.019 eV (−1.0%), and in DD-RSH-CAM by −0.070 eV (−3.4%). The conduction-band bottom is set by our DFT code's gap, so depths below it from VASP's cells would change by as much against VASP's own.", "DD-RSH-CAM's share of exact exchange comes from the electronic permittivity in r²SCAN, and wasn't made self-consistent. Fitted to the screening in the random-phase approximation on r²SCAN's bands, its inverse range is 1.31 Å⁻¹.", "The search can still miss a lower structure. In 91 settled defects of a random sample, twelve further random starting structures at each charge that they held lowered the least energy at some Fermi level by over 0.1 eV in 11, in r²SCAN's first supercell. The median of those falls was 0.4 eV (17% of the gap), and the largest 1.9 eV. Counting unstable charges too, 27 of 424 states fell by over 0.1 eV. This record's values include no such further random structures.", "To scale any error here, 0.1 eV is 5.4% of this crystal's gap in HSE06. The tests and other runs of ours that the methods' notes cite mostly used earlier builds of the programs."], "on r²SCAN+rVV10": ["Aligned by the mean electrostatic potential, HSE06's valence-band top lies 0.30 eV below r²SCAN+rVV10's, and its conduction-band bottom 0.20 eV above r²SCAN+rVV10's, whose gap is 1.35 eV with the supercell's settings. Unless it is said below, a deep level stays put while those edges move, so its depth changes by that edge's shift.", "With r²SCAN+rVV10, VASP also relaxed the states that are stable or nearly so in a larger supercell, of 108 atoms whose images lie 13.9 Å apart, and corrected them likewise. That changed their energies by +0.03 eV at +1. In that cell they and the perfect crystal were last relaxed with four k-points in place of one, which by itself changed their energies by up to 0.01 eV. The results include those changes, while the structures are the first cell's. Any other charge takes the change of the nearest one that was repeated. Counting from the valence-band top, the first cell alone gave (+1/0) shallow, about 0.024 eV from the conduction-band bottom by a hydrogen-like model.", "The level (+1/0) is shallow: no deeper state of its electron was found by a search that began in PBEsol, and a hydrogen-like model with a calculated band mass of 0.63 free-electron masses binds it by roughly 0.024 eV.", "At a charge of +1, it has 6 S at 2.66 Å.", "From its element at 0 K, whatever else that would form, it costs 1.68 eV less.", "With the Fermi level less than 1.26 eV above the valence-band top its energy is below zero, so it would form until it had pushed the Fermi level back.", "The chemical potentials rest on energies at 0 K in r²SCAN+rVV10, by our DFT code, of the elements, the host and any competing phases, each relaxed within its symmetry and searched for lower magnetic states in small cells. Those phases were picked from lists of known and predicted crystals by earlier calculations and learned potentials' estimates, so one may have been missed. Unmeasured cells that seem to be only the host with a little of the guest weren't counted.", "The potentials depend on a compound of which our lists have no measured structure. If it isn't really so stable, the defect would usually cost less."], "on HSE06": ["Our DFT code then relaxed the perfect cell and two of the defect's structures in HSE06, on the same lattice but without dispersion forces. The perfect cell's atoms moved by up to 0.01 Å, which gained 0.01 eV, and the defect's structures were given the same moves beforehand. The valence-band top and the gap of 1.86 eV are HSE06's by our DFT code for the crystal's own cell, whose atoms were relaxed likewise, but on a k-mesh and with its symmetry kept. That widened the gap by 0.01 eV.", "At each structure's end our DFT code searched for a lower electronic state, with the net spin free. The atoms were held in that search, so it can miss a state that is lower only once they have moved. For the states that count it found none more than 0.03 eV lower.", "With r²SCAN+rVV10, VASP also relaxed the states that are stable or nearly so in a larger supercell, of 108 atoms whose images lie 13.9 Å apart, and corrected them likewise. That changed their energies by +0.03 eV at +1. In that cell they and the perfect crystal were last relaxed with four k-points in place of one, which by itself changed their energies by up to 0.01 eV. HSE06 wasn't run in that cell, and its energies at those charges are given the same changes. Any other charge takes the change of the nearest one that was repeated.", "As the Fermi level rises through the gap, the defect's charge goes from +1 to 0. (+1/0) is shallow: no deeper state of its electron was found, and a hydrogen-like model with a calculated band mass of 0.63 free-electron masses binds it by roughly 0.024 eV. No negative state was found to be stable in the gap.", "Counting from the valence-band top, the study from r²SCAN+rVV10's energies, in HSE06's gap of 1.85 eV on r²SCAN's structure, has (+1/0) shallow, about 0.024 eV from the conduction-band bottom by a hydrogen-like model.", "At a charge of +1, it has 6 S at 2.65 Å.", "In HSE06 some of the charge is in a band at a charge of 0, so that state is left out.", "The defect's own relaxation in HSE06 gained 0.02 eV at +1.", "These further numbers aren't settled. A state at a charge of 0 isn't counted, since some of the charge is in a band. If it is counted, then by HSE06's own states, at +1 and 0, (+1/0) lies 0.12 eV inside the conduction band. The energy of so spread an electron depends on the cell. At its one k-point, the perfect crystal's lowest empty level lies 0.24 eV above the conduction-band bottom, and the electron gains up to 0.11 eV by exchange with itself.", "A shallow level's depth isn't the hybrid's own, since the model takes the mass and permittivity that the study in r²SCAN used."], "on DD-RSH-CAM": ["Our DFT code then relaxed the perfect cell and two of the defect's structures in DD-RSH-CAM, on the same lattice but without dispersion forces. The perfect cell's atoms moved by up to 0.01 Å, which gained 0.02 eV, and the defect's structures were given the same moves beforehand. The valence-band top and the gap of 2.07 eV are DD-RSH-CAM's by our DFT code for the crystal's own cell, whose atoms were relaxed likewise, but on a k-mesh and with its symmetry kept. That hardly changed the gap. DD-RSH-CAM's share of exact exchange falls from 100% at short range to 13% at long range, which is the inverse of the crystal's electronic permittivity, and is half way between at 0.4 Å. Where a band edge is made of d levels whose shell isn't full, DD-RSH-CAM's gap can be far too wide: by 1 to 3 eV in the monoxides from MnO to NiO (Liu et al., 2020, J. Phys.: Condens. Matter 32, 015502). In our tests it is 0.7 eV too wide in TiO₂, whose shell is empty, and in LiCoO₂, whose cobalt has no moment, it is 6.5 eV where HSE06 gives 4.2.", "At each structure's end our DFT code searched for a lower electronic state, with the net spin free. The atoms were held in that search, so it can miss a state that is lower only once they have moved. For the states that count it found none more than 0.03 eV lower.", "With r²SCAN+rVV10, VASP also relaxed the states that are stable or nearly so in a larger supercell, of 108 atoms whose images lie 13.9 Å apart, and corrected them likewise. That changed their energies by +0.03 eV at +1. In that cell they and the perfect crystal were last relaxed with four k-points in place of one, which by itself changed their energies by up to 0.01 eV. DD-RSH-CAM wasn't run in that cell, and its energies at those charges are given the same changes. Any other charge takes the change of the nearest one that was repeated.", "As the Fermi level rises through the gap, the defect's charge goes from +1 to 0. (+1/0) is shallow: no deeper state of its electron was found, and a hydrogen-like model with a calculated band mass of 0.63 free-electron masses binds it by roughly 0.024 eV. No negative state was found to be stable in the gap.", "Counting from the valence-band top, the study from r²SCAN+rVV10's energies, in HSE06's gap of 1.9 eV, has (+1/0) shallow, about 0.024 eV from the conduction-band bottom by a hydrogen-like model.", "At a charge of +1, it has 6 S at 2.65 Å.", "In DD-RSH-CAM some of the charge is in a band at a charge of 0, so that state is left out.", "The defect's own relaxation in DD-RSH-CAM gained 0.01 eV at +1.", "These further numbers aren't settled. A state at a charge of 0 isn't counted, since some of the charge is in a band. If it is counted, then by DD-RSH-CAM's own states, at +1 and 0, (+1/0) lies 0.00 eV inside the conduction band. The energy of so spread an electron depends on the cell. At its one k-point, the perfect crystal's lowest empty level lies 0.25 eV above the conduction-band bottom, and the electron gains up to 0.23 eV by exchange with itself.", "A shallow level's depth isn't the hybrid's own, since the model takes the mass and permittivity that the study in r²SCAN used."]}, "run_times": ["HSE06 single point, with a search for lower states, in our DFT code (54 atoms): 419 s on 8 vCPUs (Intel Xeon).", "HSE06 relaxation, with a search for lower states, in our DFT code, 3 runs (54 to 55 atoms): 124 to 791 s each on 8 vCPUs (AMD EPYC).", "HSE06 band edges of the host in our DFT code (3 atoms): 7 s on 16 vCPUs (AMD EPYC).", "HSE06 relaxation of the host's own cell in our DFT code (3 atoms): 13 s on 8 vCPUs (Intel Xeon).", "HSE06 band edges of the host in our DFT code (3 atoms): 11 s on 8 vCPUs (AMD EPYC).", "DD-RSH-CAM single point, with a search for lower states, in our DFT code (54 atoms): 431 s on 8 vCPUs (Intel Xeon).", "DD-RSH-CAM relaxation, with a search for lower states, in our DFT code, 3 runs (54 to 55 atoms): 364 to 2,926 s each on 8 vCPUs (AMD EPYC, Intel Xeon).", "DD-RSH-CAM band edges of the host in our DFT code (3 atoms): 7 s on 16 vCPUs (AMD EPYC).", "DD-RSH-CAM relaxation of the host's own cell in our DFT code (3 atoms): 11 s on 8 vCPUs (AMD EPYC).", "DD-RSH-CAM band edges of the host in our DFT code (3 atoms): 16 s on 8 vCPUs (Intel Xeon).", "HSE06 single point of a reference in our DFT code (1 atoms): 14 s on 8 vCPUs (AMD EPYC).", "r²SCAN+rVV10 single point, with a search for lower states, in our DFT code, 2 runs (54 to 55 atoms): 36 to 49 s each on 8 vCPUs (AMD EPYC).", "r²SCAN+rVV10 single point of a reference in our DFT code (1 atoms): 8 s on 8 vCPUs (Intel Xeon)."]}